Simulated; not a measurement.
{"formula": "CrP", "space_group": "P-6m2", "property": "magnetic ground state among collinear orders", "method": {"name": "r²SCAN", "program": "dft", "known_error": "On metals of V to Ni other than oxides and halides in our tests, it told rightly whether a magnet has a net moment or is an antiferromagnet in 82 of 96, made strong magnets' net moments 14% too large on average, and gave moments to 13 of 22 that have no magnetic order. Its competing phases and elements may have used any of our builds. Put on one zero, their energies agreed within 0.13 meV per atom in nine of ten, but about one magnetic run in fifty ended in another state."}, "notes": ["r²SCAN puts the magnetic metals Cr, Fe and Co too low in energy beside many of their compounds, so one that has been made can seem unstable, most of all where that element is among its competing phases."], "caution": "Some of these results are doubtful; see the notes after them.", "structure": {"cell": {"a": 3.063, "c": 2.976}, "sites": [["Cr", "1a", 0, 0, 0], ["P", "1d", "1/3", "2/3", 0.5]], "relaxed_in": "r²SCAN", "starting_structure": "a calculated one from the Open Quantum Materials Database"}, "values": {"magnetic_order": "none", "kind_of_order_is_decided_in_this_method": true, "net_moment_μB_per_formula_unit": 0.0}, "ground_state": {"method": "r²SCAN", "program": "dft", "energy_above_hull_meV_per_atom": 180}, "notes_on_the_results": {"notes": ["The crystal lies 180 meV per atom above another structure of this formula, one from the Materials Project in space group Pnma.", "This is the lowest state found from 12 collinear starts. With the two compared states relaxed and with the full k-points, the best magnetic state is antiferromagnetic, with moments of up to 2.1 μB, and lies 50 meV per Cr higher."]}}